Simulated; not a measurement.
{"formula": "Rb2FeSe2", "space_group": "Ibam", "property": "refractive index and optical absorption", "method": {"name": "r²SCAN+rVV10 by independent particles, moved to HSE06's gap, without excitons, local fields, phonons or spin–orbit coupling", "program": "dft", "known_error": "We have no test on magnets, and in our tests on 54 other crystals with direct gaps over 1.2 eV, it missed the refractive index measured below the gap by 3% on average."}, "notes": ["HSE06 can open a false gap in a magnetic chalcogenide, pnictide or intermetallic compound of V, Cr, Fe, Co or Ni that is really a metal, or make a real gap far too wide: in one of our tests three times the measured one.", "The onsets share the error of HSE06's gap. In our tests on 44 magnetic insulators of 3d metals, HSE06 missed the measured gap, mostly an edge of absorption, by 0.7 eV on average, and was usually too wide.", "The remaining notes are on the crystal's structure and ground state.", "Without a U, the gap in r²SCAN+rVV10 of a compound with moments on an open d shell can be several times too narrow.", "r²SCAN+rVV10 can choose the wrong magnetic order, or give one to a crystal that really has none.", "r²SCAN puts the magnetic metals Cr, Fe and Co too low in energy beside many of their compounds, so this crystal's energy above the hull may be too high."], "caution": "Some of these results are doubtful; see the notes after them.", "values": {"refractive_index_at_long_wavelengths": 2.06, "electronic_permittivity": 4.26, "refractive_index_at_589_nm": 2.21, "refractive_index_at_589_nm_by_polarisation": {"along a": 2.01, "along b": 2.01, "along c": 2.61}, "birefringence_at_long_wavelengths": 0.341, "birefringence_at_589_nm": 0.602, "abbe_number": 5.7, "onset_of_direct_absorption_at_1_per_μm_eV": 2.89, "onset_above_band_gap_eV": 0.05, "onset_of_direct_absorption_at_10_per_μm_eV": 2.9, "direct_absorption_at_589_nm_per_μm": 0, "efficiency_of_an_ideal_solar_cell_0.5_μm_thick_by_direct_absorption_percent": 5.5}, "structure": {"cell": {"a": 7.233, "b": 13.647, "c": 6.299}, "sites": [["Rb", "8j", 0.1638, 0.353, 0], ["Fe", "4a", 0, 0, 0.25], ["Se", "8j", 0.1842, 0.1002, 0]], "relaxed_in": "r²SCAN+rVV10", "starting_structure": "a calculated one from the Alexandria database"}, "ground_state": {"method": "r²SCAN+rVV10", "program": "dft", "energy_above_hull_meV_per_atom": 17, "magnetic_order": "antiferromagnetic"}, "notes_on_the_results": {"notes": ["Every transition is moved up by 1.61 eV, which makes the least direct gap 2.89 eV, as in HSE06. The band gap in HSE06 is 2.85 eV, and without phonons nothing is absorbed between the two.", "The transition across r²SCAN+rVV10's least direct gap is weak: its Kane energy 2|p|²/m is 0.04 eV, as a mean over polarisations (0.00 along a, 0.00 along b and 0.11 along c). That is summed over the 2 transitions within about 0.03 eV of the lowest. The first transition at that point whose mean Kane energy is 1 eV or more lies 1.10 eV higher. But absorption is strong just above that gap, so the transition across the least direct gap doesn't describe the edge.", "Some polarisation reaches 1 per μm at 2.89 eV, and at 3.55 eV all of them do, a spread of 0.65 eV. By axis, it is first reached at 3.12 eV along a, 3.55 eV along b and 2.89 eV along c. In between, the strongest absorption falls back to 0.11 per μm, at 3.42 eV.", "Up to 10 eV, the mean ε₂, smoothed by 0.1 eV, has 6 peaks, of which the lowest in energy and the most prominent are 6.4 at 3.0 eV, 4.4 at 5.7 eV, 4.4 at 7.2 eV and 4.7 at 7.9 eV.", "The mean indices, the absorption, its onsets and the efficiency are from n and k averaged over the three principal polarisations, whose permittivities are the eigenvalues of the complex tensor. The electronic permittivity is the mean of those eigenvalues in the static limit, and so needn't be the mean index squared.", "Sunlight (AM1.5G) offers 2.8 mA/cm² above the band gap of 2.85 eV, of which a film 500 nm thick on a mirror, with no reflection at its front, absorbs 2.4. With only the radiative loss of a perfect absorber with that gap, a film's efficiency would be 5.5%. That is as uncertain as the absorption near the edge.", "At photon energies where a polarisation has a negative ε₁ and an ε₂ under 0.05, it reflects light and hardly absorbs it, so its k counts as zero in the absorption, the onsets and the efficiency.", "The shift exceeds the gap that it corrects, so the strength of the absorption near the edge is uncertain. Where that absorption is strong, the index is uncertain too, even at long wavelengths. In a magnet one shift for all transitions is crude, and those within an ion's own shell, which colour many such crystals, are missing."]}, "run_times": {"this_property": ["HSE06 single point with band energies, 2 runs (20 atoms, 18 k-points, bands at 8 k-points, spin-polarised): 45 s to 2.1 min each on 32 vCPUs (Intel Xeon).", "PBEsol+U single point, 2 runs (20 atoms, 4 k-points, spin-polarised): 14 to 17 s each on 4 vCPUs (Intel Xeon).", "PBEsol+U search for the lowest filling of the orbitals (20 atoms, 4 k-points, spin-polarised, light settings): 4.8 min on 4 vCPUs (Intel Xeon).", "r²SCAN+rVV10 single point with independent-particle optics (20 atoms, 64 k-points, 260 bands, k·p interpolation between the k-points, spin-polarised): 1.8 min on 16 vCPUs (Intel Xeon).", "r²SCAN+rVV10 single point with independent-particle optics (20 atoms, 64 k-points, 1 k-point for the optics, 52 empty bands, spin-polarised): 66 s on 16 vCPUs (Intel Xeon).", "Together these used 2.6 vCPU-hours."]}}